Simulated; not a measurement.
{"formula": "FeAl", "space_group": "P4/mmm", "property": "a structure, formation energy and energy above competing phases from up to four learned potentials", "method": {"name": "a look by learned potentials, starting from the crystal as relaxed in r²SCAN", "program": "UPET 0.3.1; MACE 0.3.16; ASE 3.30", "run_in": "the learned potential PET-OMATPES", "as_run": ["Learned potentials relaxed the crystal again, with its symmetry kept, so the structure and all values here come from their relaxations and not from DFT's. They give no moments and no gap. This is PET-OMATPES's structure."], "in_general": "Up to four learned potentials, and not DFT, relax the crystal, its elements and its likeliest competing phases: PET-MAD 1.6 and PET-OMATPES, which learned r²SCAN, and PET-OMat and MACE-MPA-0, which learned PBE. The first that suits it gives the values. None has dispersion or tells magnetic orders apart. For nine in ten dense, nonmagnetic crystals, volume was within 1% of r²SCAN's, and energy above competing phases within 25 meV per atom. ASE relaxes each structure, and our own scripts compare their energies. A gas is taken as a solid, with a fixed correction to r²SCAN's gas in the potentials that learned that functional.", "caveats": ["In our tests against r²SCAN, PET-OMATPES's formation energies were typically 0.1 eV too high for each Fe (with a scatter of 0.15)."]}, "notes": ["potential | learned from | space group | volume (Å³ per atom) | formation energy (eV per atom) | height above the lowest mixture (meV per atom) | height above the formula's lowest other listed structure (meV per atom)", "In our tests against r²SCAN, PET-OMATPES's formation energies were typically 0.1 eV too high for each Fe (with a scatter of 0.15).", "Fixed settings of the potentials' relaxations of a crystal and its competing phases, unless a run says otherwise: BFGS moves the atoms and the cell together, in steps of up to 0.15 Å, until the forces are under 0.003 eV/Å or ten energies in a row lie within 0.04 meV per atom. It stops after 300 steps, or fewer in a cell of over 20 atoms, and has then settled only if its energy moved by under 2 meV per atom in the last fifth of those steps."], "structure": {"cell": {"a": 3.052, "c": 2.711}, "sites": [["Fe", "1a", 0, 0, 0], ["Al", "1d", 0.5, 0.5, 0.5]], "relaxed_in": "r²SCAN", "starting_structure": "a measured one from the Crystallography Open Database"}, "values": {"volume_in_a_learned_potential_at_its_own_relaxed_structure_in_Å³_per_atom": 11.53, "formation_energy_in_a_learned_potential_at_its_own_relaxed_structures_in_eV_per_atom": -0.137, "energy_above_competing_phases_in_a_learned_potential_at_its_own_relaxed_structures_in_meV_per_atom": 109}, "notes_on_the_results": {"notes": ["Learned potentials relaxed the crystal again, with its symmetry kept, so the structure and all values here come from their relaxations and not from DFT's. They give no moments and no gap. This is PET-OMATPES's structure.", "Relaxed FeAl: space group Pm-3m, 2 atoms in the primitive cell, 11.53 Å³ per atom, 5.97 g/cm³", "{\"group\": \"Pm-3m\", \"cell\": {\"a\": 2.846}, \"sites\": [[\"Fe\", \"1a\", 0, 0, 0], [\"Al\", \"1b\", 0.5, 0.5, 0.5]]}", "The crystal began in space group P4/mmm with 2 atoms in the primitive cell, and ended within 0.03 Å of this higher symmetry.", "Neighbours: Fe has 8 Al at 2.46 Å and 6 Fe at 2.85 Å. Al has 8 Fe at 2.46 Å and 6 Al at 2.85 Å.", "PET-OMATPES | r²SCAN | Pm-3m | 11.53 | −0.137 | 109 | 100", "PET-OMat | PBE | Pm-3m | 11.88 | −0.327 | −17 | −36", "MACE-MPA-0 | PBE | Pm-3m | 11.67 | −0.324 | −25 | −18", "Each potential's energies are on its own scale. It relaxed the elements too, and the listed phases that were likeliest to compete: 11 compounds of other formulas and one other structure of this formula. In PET-OMATPES the energy above these competing phases is 109 meV per atom, which is the height above the mixture.", "PET-MAD is left out, since it learned from calculations without spin. Given the above, the following numbers count as no result, and can be far off. PET-MAD gave a volume of 11.49 Å³ per atom, a formation energy of −0.596 eV per atom, a height of −83 meV per atom above the lowest mixture and a height of −134 meV per atom above the formula's lowest other listed structure.", "In PET-OMATPES, the lowest mixture is 50% Fe₂Al (from Alexandria, space group P-3m1) and 50% FeAl₂ (structure by analogy, space group I4/mmm), by atoms. In PET-OMat, it is 57% Fe₃Al₅ (structure by analogy, space group P4/mmm) and 43% Fe₂Al (from Alexandria, space group P-3m1), by atoms. In MACE-MPA-0, it is 75% Fe₃Al₄ (structure by analogy, space group C2/m) and 25% Fe₅Al₂ (structure by analogy, space group R-3m), by atoms. In PET-MAD, it is 63% Fe₃Al₅ (structure by analogy, space group P4/mmm) and 37% Fe₅Al₂ (structure by analogy, space group R-3m), by atoms. In each potential, the formula's lowest other listed structure is FeAl (structure by analogy, space group R-3m).", "Relaxing the crystal took 4 steps in PET-OMATPES (from PET-OMat's result), 8 steps in PET-OMat and 8 steps in MACE-MPA-0."]}, "run_times": {"this_calculation": ["The learned potentials MACE-MPA-0, PET-MAD, PET-OMat and PET-OMATPES, relaxation in each, 17 runs: from 16 s (1 atom) to 46 s (22 atoms) on 4 vCPUs, summing to 7.8 min."]}}